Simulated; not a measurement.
{"formula": "BaNd2CoO5", "space_group": "Immm", "property": "surface energy and band edges", "of": {"face": "(1 0 0)", "termination": "BaNd2CoO5, with BaNd2CoO5 at 1.91 Å beneath it as cut"}, "method": {"name": "r²SCAN+U (U = 2.3 eV on Co) on a slab", "program": "our DFT code", "known_error": "Magnets with a gap are untested, and on ten faces of other crystals ionisation energies were on average 0.8 eV too low in r²SCAN and 0.4 eV off in HSE06, and up to 1.7 and 1.1 too low. No slab in those tests had a U."}, "notes": ["The slab was started in the crystal's magnetic order, and no other was tried at the face.", "The band edges are the crystal's own, and leave out the face's states in the gap.", "The moments are sizes, for each element's outermost atoms, however deep those lie. Each is within a sphere whose radius is about 0.4 of its atom's shortest bond, so a change in that bond at the face changes the value by that alone.", "The cut breaks 11.3 Ba–O (3.00 Å), 11.3 Nd–O (2.49 Å) and 2.8 Co–O (1.91 Å) bonds per nm², for the two new faces together.", "The band edges leave out the 4f levels of Nd, which may really lie in the gap and set the ionisation energy or the affinity.", "The slab is bare and stoichiometric. A learned potential (PET-OMat) chose its cut and starting positions, from which r²SCAN+U relaxed it, with its middle held. A reconstruction may have been missed.", "The remaining notes are on the crystal's structure and ground state.", "Nd is calculated as trivalent, with its 4f electrons held in the core, so their moment and levels are left out. Its PAW file is pslibrary's, regenerated with an added f projector that was set by agreement with VASP.", "In our tests on oxides, the gap in r²SCAN with a U missed measured ones by 0.5 eV on average, and was about as often too wide as too narrow.", "r²SCAN+U can choose the wrong magnetic order, or give one to a crystal that really has none."], "caution": "Some of these results are doubtful; see the notes after them.", "structure": {"cell": {"a": 3.818, "b": 5.963, "c": 11.87}, "sites": [["Ba", "2a", 0, 0, 0], ["Nd", "4j", 0.5, 0, 0.2971], ["Co", "2c", 0.5, 0.5, 0], ["O", "2d", 0.5, 0, 0.5], ["O", "8l", 0, 0.2428, 0.3543]], "relaxed_in": "r²SCAN+U (U = 2.3 eV on Co)", "starting_structure": "a measured one from the Crystallography Open Database", "slab": {"atoms": 162, "thickness_A": 17.2, "surface_cell": {"a": 5.96, "b": 23.74, "gamma": 90.0}}}, "values": {"surface_energy_J_per_m2": 1.28, "ionisation_energy_eV": 3.44, "electron_affinity_eV": 1.22, "gap_at_face_eV": 2.04, "empty_surface_states_below_conduction_bottom_eV": 0.18, "tensile_surface_stress_averaged_over_directions_N_per_m": 0.8, "outer_atoms_move_out_from_slab_middle_A": {"O": {"least": -0.23, "greatest": 0.28}, "Nd": -0.07, "Ba": -0.44, "Co": -0.02}, "moment_within_spheres_of_topmost_atoms_μB": {"Co": 2.48}, "their_moment_within_spheres_in_the_crystal_μB": {"Co": 2.47}}, "ground_state": {"method": "r²SCAN+U", "program": "our DFT code", "energy_above_hull_meV_per_atom": 0, "magnetic_order_without_4f_moments": "antiferromagnetic"}, "notes_on_the_results": {"notes": ["The lowest of the face's empty states lies only 1.40 eV under the vacuum level, and so may reach well outside the face.", "A calculation of the band edges in HSE06 failed.", "The surface stress isn't converged with thickness: a thinner slab gives 1.3 N/m.", "In the slab's middle, the orbitals that have a U started from the crystal's own filling. Near its faces they went on from a thinner slab's, which had started from that too. The free atoms were slightly shaken. Some or all of the outer Co ions ended in another filling than the crystal's. The outer ions' other fillings weren't searched, and one may lie lower."]}, "run_times": {"this_property": ["The learned potential PET-OMat, first guess at the structure, which DFT may not use (18 atoms): 9 s on 4 vCPUs (AMD EPYC).", "The learned potential PET-OMat, screening and relaxations of candidate slabs, 6 runs: from 9 s (at most 96 atoms) to 7.0 min (at most 96 atoms, 12 faces) on 16 vCPUs, summing to 14 min.", "Our DFT code, r²SCAN+U single point, 11 runs (spin-polarised): from 32 s (18 atoms, 52 k-points) to 9.7 min (162 atoms, 4 k-points, cell with vacuum) on 16 vCPUs (Intel Xeon), summing to 32 min.", "Our DFT code, r²SCAN+U single point, 2 runs (18 atoms, spin-polarised): 62 s (45 k-points) and 69 s (48 k-points) on 4 vCPUs (Intel Xeon).", "Our DFT code, r²SCAN+U relaxation in a fixed cell, 9 runs (spin-polarised): from 32 s (18 atoms, 45 k-points, 5 steps) to 42 min (108 atoms, 3 k-points, cell with vacuum, 16 steps) on 16 vCPUs (Intel Xeon), summing to 1.8 h.", "Our DFT code, r²SCAN+U single point with band energies, 3 runs (spin-polarised, cell with vacuum): from 2.9 min (54 atoms, 9 k-points, bands at 20 k-points) to 19 min (162 atoms, 4 k-points, bands at 14 k-points) on 16 vCPUs (Intel Xeon), summing to 28 min.", "Our DFT code, r²SCAN+U single point with band energies (18 atoms, 30 k-points, bands at 1 k-point, spin-polarised): 42 s on 4 vCPUs (Intel Xeon).", "Our DFT code, HSE06 single point with band energies (18 atoms, 30 k-points, bands at 2 k-points, spin-polarised): 5.3 min on 16 vCPUs (Intel Xeon).", "Our DFT code, HSE06 single point (72 atoms, 4 k-points, spin-polarised, cell with vacuum): 4.8 h on 32 vCPUs (Intel Xeon).", "Our DFT code, HSE06 single point (36 atoms, 4 k-points, spin-polarised, cell with vacuum): 85 min on 16 vCPUs (Intel Xeon).", "Our DFT code, HSE06 single point, with its SCF unconverged (108 atoms, 3 k-points, spin-polarised, cell with vacuum): 64 min on 32 vCPUs (Intel Xeon).", "Our DFT code, HSE06 single point, out of memory (108 atoms, 3 k-points, spin-polarised, cell with vacuum): 27 s on 16 vCPUs (Intel Xeon).", "Together these used 260 vCPU-hours.", "These runs were for 3 cuts of its faces together."]}}